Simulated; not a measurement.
{"formula": "CdTe", "space_group": "Pnma", "property": "relaxed structure and formation energy", "method": {"name": "r²SCAN+rVV10", "program": "dft"}, "notes": ["A learned potential took the relaxation's first steps, and DFT finished it. No distortion of lower symmetry was looked for, except any that an order of spins or orbitals brings, so the crystal may be unstable against one.", "The values with spin–orbit coupling rest on a further run, with no atom moved. All the others leave it out.", "The hull is built from a list of measured and predicted phases of these elements, in the same method. Most of those were relaxed by a learned potential and then loosely by DFT, which in a few left the potential's cell as it was.", "The formation energy is relative to hcp Cd and trigonal Te.", "Without spin–orbit coupling, a narrow gap in r²SCAN+rVV10 of a compound of Sb, Te, Hg or Tl can be too wide as well as too narrow.", "With spin–orbit coupling a gap in r²SCAN+rVV10 is usually too narrow, so it needn't be nearer the real one than the gap without."], "structure": {"cell": {"a": 7.155, "b": 4.803, "c": 7.679}, "sites": [["Cd", "4c", 0.1194, 0.25, 0.1241], ["Te", "4c", 0.2306, 0.25, 0.4749]], "relaxed_in": "r²SCAN+rVV10", "before_relaxation": {"source": "a calculated one from the Alexandria database", "space_group": "Pnma", "cell": {"a": 7.456, "b": 4.855, "c": 8.055}, "sites": [["Cd", "4c", 0.1328, 0.25, 0.1173], ["Te", "4c", 0.2499, 0.25, 0.453]]}}, "values": {"formation_energy_eV_per_atom": -0.438, "energy_above_hull_meV_per_atom": 79, "cohesive_energy_eV_per_atom": 2.35, "band_gap_eV": 0.84, "gap_is_direct": true, "least_direct_gap_eV": 0.84, "density_g_per_cm3": 6.04, "volume_Å3_per_atom": 32.99, "magnetic_order": "none", "formation_energy_with_spin_orbit_eV_per_atom": -0.43, "band_gap_with_spin_orbit_eV": 0.64, "least_direct_gap_with_spin_orbit_eV": 0.64, "dimensions_of_bonding": 3, "is_polar": false, "nearest_neighbours_Å": {"Cd–Te": 2.81}, "neighbours": {"Cd": "4 Te (1 at 2.81, 2 at 2.87 and 1 at 2.88 Å) and 2 Cd at 3.51 Å [CdTe₄ tetrahedron, angles 105 to 122°]", "Te": "4 Cd (1 at 2.81, 2 at 2.87 and 1 at 2.88 Å)"}, "lowest_mixture_of_other_formulas": [{"formula": "CdTe2", "space_group": "Pa-3", "share_of_atoms": 0.75, "formation_energy_eV_per_atom": -0.306, "structure_is_by_analogy": true}, {"formula": "Cd", "share_of_atoms": 0.25}], "energy_above_that_mixture_meV_per_atom": -208}, "measured": ["Measured on CdTe (F-43m): band gap 1.45 eV (298 K).", "Measured on CdTe (cubic, F-43m): band gap 1.44 eV (direct).", "Measured on CdTe (phase not stated): band gap 1.5 eV (rounded value).", "Measured on CdTe (cubic, F-43m): band gap 1.45 eV.", "Measured on CdTe (F-43m): band gap 1.51 eV (single crystal, 300 K, optical absorption).", "Measured on CdTe (zinc blende, F-43m): band gap 1.5 eV.", "Measured on CdTe (zincblende, F-43m): cohesive energy 2.08 eV per atom.", "Measured on CdTe (β, F-43m): cohesive energy 2.08 eV per atom (298 K).", "Measured on CdTe (ZnS type, F-43m): cohesive energy 2.15 eV per atom (atomization enthalpy at 298 K, thermochemical cycle).", "Measured on CdTe (sphalerite, F-43m): density 5867 kg/m³.", "Measured on CdTe (cubic, F-43m): density 5.86 g/cm³.", "Measured on CdTe (F-43m): density 5.86 g/cm³ (300 K).", "Measured on CdTe (F-43m): formation enthalpy -93 kJ/mol.", "Measured on CdTe (F-43m): formation enthalpy -92.5 kJ/mol (single crystal, 298 K).", "Measured on CdTe (F-43m): formation enthalpy -24.3 kcal/mol (298 K).", "Measured on CdTe (F-43m): volume 34.01 Å³/atom (diffraction)."], "notes_on_the_results": {"notes": ["Through its 4 Te, Cd shares edges with 2 Cd, and corners with 8 Cd (Cd–Te–Cd 91 to 119°).", "The crystal lies 79 meV per atom above another structure of this formula, a measured one (COD 9008840) in space group F-43m. That structure has a formation energy of −0.517 eV per atom and 34.7 Å³ per atom, and is listed with 2 atoms in its primitive cell. On its own mesh of k-points, that structure's gap is 1.2 eV in r²SCAN+rVV10.", "No moments survive from a start with parallel spins.", "The band gap is direct, at Γ."], "on_the_method": {"known_error": "On compounds with a large volume per atom in our tests, it missed measured formation enthalpies by 0.06 eV per atom and volumes by 1.7% on average. Its competing phases and elements may have used any of our builds. Put on one zero, their energies agreed within 0.13 meV per atom in nine of ten, but about one magnetic run in fifty ended in another state."}}, "run_times": {"relaxation_and_ground_state": ["The learned potential PET-MAD, first guess at the structure, which DFT may not use (8 atoms): 19 s on 4 vCPUs (AMD EPYC).", "r²SCAN+rVV10 single point, 4 runs (8 atoms): from 6 s (48 k-points) to 13 s (54 k-points, spin-polarised) on 4 vCPUs (AMD EPYC), summing to 40 s.", "r²SCAN+rVV10 relaxation (8 atoms, 72 k-points, 7 steps): 12 s on 16 vCPUs (AMD EPYC).", "r²SCAN+rVV10 single point with band energies (8 atoms, 90 k-points, bands at 111 k-points): 9 s on 16 vCPUs (AMD EPYC).", "r²SCAN+rVV10 single point with band energies (8 atoms, 90 k-points, bands at 4 k-points): 7 s on 4 vCPUs (AMD EPYC).", "r²SCAN+rVV10+SOC single point with band energies, 2 runs (8 atoms, 48 k-points): 12 s (with a search for the band edges over many further k-points) and 18 s (bands at 15 k-points) on 16 vCPUs.", "Together these used 18 vCPU-minutes."]}}